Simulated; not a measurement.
{"formula": "NaLiAg2Cl6", "space_group": "C2/c", "property": "orbital make-up of the electronic states", "method": {"name": "r²SCAN+rVV10, with Löwdin's projections of the states", "program": "our DFT code", "known_error": "In our tests on 61 crystals, our DFT code and VASP agreed within 0.05 eV on a centre and 1 point on a share nine times in ten, but another choice of orbitals often changes a share by 10 to 60% of itself, and typically moves a centre by 0.1 eV, or by 0.3 for an early metal's d and 0.7 for a metal's p."}, "notes": ["Our DFT code projects the states on free atoms' orbitals, made orthogonal by Löwdin's method, and our own script averages over energy, so counts and shares are approximate.", "A shell's centre is the mean energy of the middle 80% of its filled states, over all its element's atoms, and its marks are the means around their 10% and 90% points. Its count includes its share of the bonds, so a formally empty shell has one too.", "Energies are from the Fermi level, and states are counted down to −12 eV, or −17 for Cl 3p. A shell may have gaps between its marks, so its centre is a mean and needn't be a level. Weight in a distant band can pull a mark far out, and the centre too.", "Densities of states are of both spins, and are converged to about 5%, except beside narrow peaks and in dips. Those at the Fermi level are averaged over about 0.1 eV, so beside a steep edge they take in its tail.", "The rest of the states lies in shells that aren't named, such as most elements' outer s, or in no orbital, as between the atoms. Most metals' empty p shells aren't projected on, so their neighbours' counts and shares take in part of that weight."], "caution": "The crystal's structure or ground state is in some doubt; see the notes after the results.", "structure": {"cell": {"a": 13.172, "b": 7.894, "c": 9.944, "beta": 113}, "sites": [["Na", "4e", 0, 0.2333, 0.25], ["Li", "4e", 0, 0.7195, 0.25], ["Ag", "8f", 0.1677, 0.043, 0.0822], ["Cl", "8f", 0.0045, 0.2196, 0.9877], ["Cl", "8f", 0.1404, 0.4938, 0.3158], ["Cl", "8f", 0.1639, -0.0111, 0.3303]], "relaxed_in": "r²SCAN+rVV10", "starting_structure": "a calculated one from the Alexandria database"}, "values": {"filled_shells": {"Ag 4d": {"electrons_per_atom": 9.5, "centre_eV": -3.26, "lower_mark_eV": -4.6, "upper_mark_eV": -1.2}, "Cl 3p": {"electrons_per_atom": 5.5, "centre_eV": -2.07, "lower_mark_eV": -4.3, "upper_mark_eV": -0.7}}, "states_at_the_fermi_level_per_eV_per_atom": 0.14, "mean_states_per_eV_per_atom_in_ranges_from_the_fermi_level": {"−1.5 to 0 eV": 1.03, "−0.3 to 0 eV": 0.22, "0 to 0.3 eV": 0.12, "0 to 1.5 eV": 0.13}, "shares_at_the_fermi_level_percent": {"Cl 3p": 64, "Ag 4d": 31, "the rest": 4}, "states_at_the_fermi_level_per_eV_per_atom_of_its_element": {"Ag 4d": 0.22, "Cl 3p": 0.15}}, "ground_state": {"method": "r²SCAN+rVV10", "program": "our DFT code", "energy_above_hull_meV_per_atom": 75, "magnetic_order": "none"}, "notes_on_the_results": {"notes": ["Within 1.5 eV of the Fermi level the density of states, per eV and atom and averaged over about 0.1 eV, is highest (1.68) at −0.90 eV. It stays above half of that from −2.58 to −0.53 eV, which reaches beyond those 1.5 eV. Within 1.5 eV of the Fermi level it is lowest (0.000) at the upper end of that range.", "The remaining notes are on the crystal's structure and ground state.", "The crystal's relaxation moved far from the starting structure.", "The ground state's bands, in r²SCAN+rVV10, touch or overlap only slightly, and that functional can close a real gap."]}, "run_times": {"this_property": ["Our DFT code, r²SCAN+rVV10 single point with density of states (20 atoms, 144 k-points, 700-point k-mesh for the density of states): 80 s on 16 vCPUs (Intel Xeon)."]}}